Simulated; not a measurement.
{"film": "Mo", "face": "Mo(110)", "precursor": "Mo(N(CH3)2)4", "co_reactants": ["O2", "NH3"], "about": "A calculated cycle of thermal atomic layer deposition (ALD), in growth on one face of the film itself, so it says nothing of nucleation on another material. Its values are calculated, and use a measurement only where they say so. The precursor and the process may never have been tried, and volatility wasn't calculated. * marks an adsorbed species, (g) a gas and (s) a solid. Formulas show which atoms are joined, and no multiple bonds.", "caveat": "In rev-vdW-DF2's tests of this slab with Cl, CO and an adatom, a finer k-mesh than the energies' moved an energy of adsorption by up to 0.03 eV (1.5%), a wider cell (where the site was the same) by 0.02 eV (0.8%), and more held layers by 0.02 eV (0.9%), where the percentages are of those energies' mean size.", "series": ["Thermal ALD on Mo(110) with O2 and then NH3, in which the metal's precursor changes", "Thermal ALD on Mo(110) from Mo(N(CH3)2)4, in which the co-reactant changes", "Thermal ALD from Mo(N(CH3)2)4 and O2 and then NH3, in which the film or its face changes"], "conditions": "Mo(N(CH3)2)4 at 10 Pa for 2 s, then O2 at 100 Pa for 10 s, then NH3 at 100 Pa for 10 s, each followed by 5 s in vacuum.", "method": {"slab": "The slab was cut from the crystal at rev-vdW-DF2's lattice (a = 3.149 Å), and is 6.7 Å thick, with its lowest 50% of atoms held.", "dft": "Plane-wave PAW DFT in our DFT code. Each adsorbed fragment and each step was calculated alone on a slab about 11 to 14 Å wide. Learned potentials proposed poses and paths, and rev-vdW-DF2 gave the structures and the adsorbates' harmonic vibrations. r²SCAN+rVV10, optB88-vdW and RPBE are single points on those. optB88-vdW is close kin to rev-vdW-DF2, so their agreement shows little. RPBE has no dispersion, and can leave a molecule unbound on those structures, which acts as a false barrier to its landing, so its kinetics means little for bulky precursors.", "network": "The steps were listed by rule: the loss of each ligand, the scissions of small fragments, chosen transfers of H and of ligands, and the ways to volatile products. A step outside that list may be faster. A metal complex or silane that any of our cycles doses is taken only in the pose in which it lands, even where a step makes it on the face. Some have a form that is lower by 0.2 to about 2 eV, so such a step can be far too slow. A larger ligand breaks down only by the one or two routes that a rough search with the learned potential PET-MAD found easiest, and takes H in one order. That choice matters: for one Ru precursor, adding other cycles' carbon fragments cut the growth 7 to 600 times, and the precursor's own deposition thousands of times.", "rates": "Harmonic transition-state theory, on the adsorbates' own modes less a saddle's lowest, with those under 50 cm⁻¹ raised to that, and ideal gases with their full entropy. There's no tunnelling, and equivalent paths count once. Diffusion and a molecule's landing in its adsorbed state are assumed to have no barrier. An atom joins or leaves a solid, with no barrier, as a bare adatom. On a flat face a lone one usually lies well above the solid, so the last ligand may leave more easily at a real step or island. A metal atom can also do so with one of the face's O, as at a kink, and in a further run with one halogen. Either can give etching, which may or may not be real. Where DFT's layers of a compound film's own elements, or of Al or Zn, gather into islands, atoms also pass straight between those and the solids, which can speed etching as well as growth, though a step's values are a lone adatom's. Other atoms first have to leave theirs.", "simulation": "Our own mean-field rate equations, with 15 sites a nm² and nothing fitted to measurements, ran from the clean face for up to 100 cycles. Residues can go on building up for thousands, so even a growth that isn't marked as still changing may later fall, or stop. By-products never return, one with a metal, Si or B but no C or H leaves no faster than its vapour pressure in that functional allows (where it isn't also a reactant, and the calculated solids and 100 Pa of O2 can make it up; RPBE's is often many powers of ten above the others', and can give false etching), and the face keeps its structure. In a cycle, residues stay on top and block the face, and a solid that their chemical potentials favour is only noted. The precursor was also run by itself, on the steps that all its cycles on this face share, and once more with its metal's carbides, nitrides, oxides and phosphides free to grow and one atomic layer of the film within reach. Any carbon of its own can also become graphite, with no barrier, in a third such run, and in no other. In those three its own O, and its N except on a nitride, are crowded as its other fragments are. No other solid has a surface of its own, so the model can miss the growth of an oxide that ends a real window. The cycles ended sooner only where they repeated exactly, or were very slow to integrate. Any others are marked as still changing if their deposit varied by over 5% plus 0.005 atoms a nm² in the last 30, unless they swing. A swing's mean can depend on the time steps. Bare foreign adatoms that are under 1e-20 a site name no solid, unless the face also holds islands of them, or bare carbon chains.", "crowding": "A fragment's binding weakens as in DFT's layers of it, or of one with the same two or more atoms other than H, and steeply beyond the densest, which a small cell can make too sharp for a large ligand. Any other, and NH3, is raised by the layer's spreading pressure times its van der Waals footprint, and if it's volatile by at most its binding. Any attraction in DFT's layers is left out, unless single atoms gather into islands. A gas with a calculated vapour pressure counts as volatile above 1e-4 Pa, a sharp switch that can itself start or stop the growth. Only this cycle's own layers lend their curves, so another cycle on this face may crowd the same fragment differently. A molecule that may lie on top of the layer takes almost no room, so one that evaporates slowly can pile up past a layer. A metal complex's saddle is raised as its reactants are, and any other by the mean of its two sides. There are no hydrogen bonds between unlike species, so NH3 and H2O are hindered too much. In 5678 of our rev-vdW-DF2 calculations of a fragment or a saddle in a layer of another, made after this rule was chosen, the mean rise was 0.52 eV, and 0.80 eV by this rule, whose mean error was 0.50 eV (77% of the rises' mean size). 40% of those layers were of O, CO, Cl or F, and 75% on pure metals. A full layer can jam, since a step's products need their whole size in it, which can give a false lack of growth. Growth can be very sensitive to those sizes: making one residue 7% smaller cut one cycle's a hundredfold, and giving fragments that differ only in H their own sizes, in place of one, moved some onsets by over 200 K, in several functionals alike. The model also assumes that H crowds only H, that bare metal atoms crowd only each other, that a co-reactant's own O, N, halogen, Si, B, Al or Zn species crowd only each other (but for O beside a halide or oxide precursor), and that all the rest crowd each other. In DFT's layers those groups do crowd each other. The assumption stands in for a real layer's defects and for reactions on top of it, so the groups' amounts can add up to more than a real face holds. One further run has a single group. Where a layer was calculated in two cells, and its lone fragment binds more strongly in the wider one than in the narrower, that gain is left out, as is any smaller repulsion."}, "checks_against_measurements": ["This model missed our pass mark against published processes (70% of each outcome right, and temperatures within 50 K, better than guessing their median and 75% in order). So did an earlier version, whose cases guided its changes. It ran at its own doses, on flat faces, and is fitted to no case, but wasn't built blind to any. Growth counted, self-limited or not, at any temperature that the paper tried, unless one foreign solid stayed favoured. The figures are rev-vdW-DF2's. Its new cases are too few for a pass. Of 6 processes that grew the metal, it grew it in 3, but all of those are just old cases with one more dose. In 6 that grew an oxide or a nitride, it grew no metal, but nothing else either. For 7 precursors, its temperatures of decomposition were a mean 219 K from the published ones (42% of the absolute temperature; +162 K with its sign), or 120 K (23%; +40 K) if their carbon can become graphite, against 85 K for guessing their median. Many of the published ones are only upper bounds, and one is disputed. On the old cases, which are no test of the changes, it grew the metal in 19 of the 24 that did (RPBE in 4, and rev-vdW-DF2 in 2 if every adsorbate crowds every other), and wrongly in 3 of the 11 that didn't. It was off by 78 K (16%; +58 K) in 18 lowest reported temperatures of growth, against 47 K for guessing, and by 267 K (50%; +255 K) in 8 of decomposition, or 126 K (24%; +37 K) with graphite, against 86 K. Temperatures outside 50 to 650 °C count as those ends, and without graphite 9 of the 15 precursors didn't decompose below 650 °C. Most of the processes that grew the metal burn the ligands of Ru, Rh or Ir, and none confirms the model's growth from a chloride, or of a silicide or an aluminide.", "Against the tabulated enthalpies of 26 whole reactions of 12 precursors (halides, carbonyls and RuO₄), for each molecule of precursor, the mean absolute error was 1.57 eV (47% of the mean size) in rev-vdW-DF2, 1.59 (47%) in r²SCAN+rVV10, 1.94 (57%) in optB88-vdW and 1.76 (52%) in RPBE. Every one was too far uphill in every method, so the methods' spread doesn't show this error. VASP repeated three of them in all but RPBE, and was a further 0.05 to 0.36 eV uphill (2% to 13% of the error). In rev-vdW-DF2, 93 differences between them of over 0.3 eV (5.1 on average) were 15% off, and 95% had the right sign. So rev-vdW-DF2 missed our pass mark (0.5 eV and 15%). For 3 that burn two precursors' ligands, the mean absolute error was 5.53 eV (8.9% of the mean size) in rev-vdW-DF2, 4.46 (7.1%) in r²SCAN+rVV10, 5.67 (9.1%) in optB88-vdW and 4.88 (7.8%) in RPBE. So rev-vdW-DF2 missed our pass mark (the same).", "Against 15 barriers of small molecules on Ru, Rh, Ir and NiAl, derived from measurements (three are those of functionals that match molecular beams, one of them RPBE), the mean absolute error was 0.41 eV (46% of the mean size) in rev-vdW-DF2, 0.50 (55%) in r²SCAN+rVV10, 0.35 (39%) in optB88-vdW and 0.16 (18%) in RPBE. On average rev-vdW-DF2 put the 7 from the gas 0.56 eV (77%) too low, the 5 splittings on the surface 0.29 eV (31%) too low and the 3 recombinations 0.28 eV (22%) too high. In rev-vdW-DF2, 29 differences between them of over 0.2 eV (0.87 on average) were 58% off, and 86% had the right sign. So rev-vdW-DF2 missed our pass mark (0.2 eV and 25%, with differences under 50% off and 85% right in sign). RPBE met it. Trends between faces are barely tested. No measured case had a halogen, a precursor or a large ligand, or was on Mo or a silicide.", "Against 9 binding energies of H, O and small molecules on Ru, Rh and Ir, derived from measurements, the mean absolute error was 0.33 eV (29% of the mean size) in rev-vdW-DF2, 0.49 (43%) in r²SCAN+rVV10, 0.33 (29%) in optB88-vdW and 0.29 (25%) in RPBE. In rev-vdW-DF2, all of them were too strong. RPBE's error is mostly that of NH₃ and two alkanes, which it binds too weakly or not at all. In rev-vdW-DF2, 7 differences between them of over 0.2 eV (0.61 on average) were 25% off, and 100% had the right sign. So rev-vdW-DF2 missed our pass mark (0.2 eV and 25%, with differences under 50% off and 85% right in sign). Trends between faces are barely tested. No measured case had a halogen, a precursor or a large ligand, or was on Mo or a compound."], "this_network": {"fragments": 75, "steps": {"with a saddle": 147, "with no saddle on their lowest proposed path": 3, "with an estimated top": 4}, "layers": 17}, "how_steps_are_given": "Each functional's list is the reaction energy and the barrier (electronic, in eV), and log10 of the rate constant per second at 200, 300 and 400 °C. All are for the bare face, and count from reactants that lie apart, so crowding changes them. A rate is the constant times each reactant's coverage, and a landing's is for one site at its dose's pressure. The bonds and the prefactor are rev-vdW-DF2's, and the prefactor goes with the electronic barrier at 300 °C. The lists of fastest steps rank only scissions, chosen transfers and desorption, and not additions or most other reverse steps, which may be faster.", "cycle": {"simulation": "rev-vdW-DF2's at 475 °C", "outcome": "self-limited growth, with solid MoN favoured", "its last cycle's balance for each Mo atom, to two figures, without traces but with side reactions, which an endless supply of gas can make huge": "Mo(N(CH3)2)4(g) + 5.2 O2(g) → Mo(s) + 2.5 CO2(g) + 0.08 HCN(g) + 5.4 CO(g) + 12 H2(g) + 2 N2(g)", "route": "One closed route along that cycle's net flows, for one unit of Mo. Others run beside it, so its net reaction needn't be the balance. On balance this route takes up no NH3.", "net": {"reaction": "Mo(N(CH3)2)4(g) + 4 O2(g) → Mo(s) + 8 CO(g) + 12 H2(g) + 2 N2(g)", "electronic energy, and free energy at 200, 300 and 400 °C with each gas at 1 bar, in eV": {"rev-vdW-DF2": [-3.22, -16.99, -19.27, -21.58], "r²SCAN+rVV10": [-1.57, -15.34, -17.62, -19.93], "optB88-vdW": [-3.76, -17.53, -19.82, -22.13], "RPBE": [-4.85, -18.62, -20.91, -23.21]}, "agreement": "The functionals agree on the sign at 300 °C, where they differ by up to 3.29 eV, or 17% of its mean size.", "by_other_methods": {"about": "Enthalpy at 298 K, partly from measurement. The gases and the solid's free atoms are in each method, in Gaussians, with rev-vdW-DF2's vibrations. The atoms condense by their elements' measured enthalpies of sublimation (CRC Handbook, 2000), and a compound forms from its elements in rev-vdW-DF2. It has no spin–orbit coupling, whose lowering of a heavy atom would put deposition further downhill. No rate or simulation uses it. Against the tabulated enthalpies of 12 reductions of gaseous halides and oxides by H₂, the mean absolute error was 0.46 eV (20% of the mean size) in ωB97M-V, 0.55 (23%) in ωB97M(2) and 0.35 (15%) in CCSD(T). So ωB97M-V missed our pass mark (0.5 eV and 15%). On the 26 reactions by which the slabs' methods were checked, the mean absolute error was 0.72 eV (21% of the mean size) in ωB97M-V, 0.85 (25%) in ωB97M(2) and 0.32 (9.4%) in CCSD(T). On the 3 that burn ligands, the mean absolute error was 1.68 eV (2.7% of the mean size) in ωB97M-V, 1.68 (2.7%) in ωB97M(2) and 0.32 (2.1%) in CCSD(T) (on the 1 that gave a value). No scored case had Rh or Ir.", "enthalpy_at_25_°C_eV": {"CCSD(T)": -10.6, "ωB97M-V": -9.63, "ωB97M(2)": -9.68}}}, "doses": [{"dose": "Mo(N(CH3)2)4", "sum": "Mo(N(CH3)2)4(g) + 8 O* → Mo(s) + 8 CO(g) + 12 H2(g) + 2 N2(g)", "steps": [{"step": "Mo(N(CH3)2)4(g) → Mo(N(CH3)2)4*", "rev-vdW-DF2": [-4.01, 0.0, 3.7, 3.6, 3.6], "r²SCAN+rVV10": [-4.4, 0.0, 3.7, 3.6, 3.6], "optB88-vdW": [-3.98, 0.0, 3.7, 3.6, 3.6], "RPBE": [-0.48, 0.0, -0.5, -1.3, -1.8]}, {"step": "Mo(N(CH3)2)4* → Mo(N(CH3)2)3* + N(CH3)2*", "rev-vdW-DF2": [-1.55, 0.05, 12.4, 12.5, 12.6], "r²SCAN+rVV10": [-1.57, 0.05, 12.4, 12.5, 12.5], "optB88-vdW": [-1.57, 0.04, 12.5, 12.6, 12.6], "RPBE": [-2.1, 0.0, 13.0, 13.1, 13.1], "bonds_at_the_saddle": "Mo–N 2.77 Å", "log10_prefactor": 12.9}, {"step": "Mo(N(CH3)2)3* → Mo(N(CH3)2)2* + N(CH3)2*", "rev-vdW-DF2": [-0.82, 0.54, 7.4, 8.4, 9.0], "r²SCAN+rVV10": [-0.87, 0.54, 7.3, 8.3, 9.0], "optB88-vdW": [-0.78, 0.54, 7.3, 8.3, 9.0], "RPBE": [-0.64, 0.5, 7.8, 8.7, 9.3], "bonds_at_the_saddle": "Mo–N 2.90 Å", "log10_prefactor": 13.1}, {"step": "Mo(N(CH3)2)2* → Mo(CH3NCH2)(N(CH3)2)* + H*", "rev-vdW-DF2": [-0.77, 0.82, 5.5, 6.7, 7.5], "r²SCAN+rVV10": [-0.88, 0.84, 5.3, 6.5, 7.4], "optB88-vdW": [-0.64, 0.95, 4.1, 5.6, 6.6], "RPBE": [-0.55, 1.03, 3.3, 4.9, 6.0], "bonds_at_the_saddle": "C–H 1.37 Å", "log10_prefactor": 13.9}, {"step": "Mo(CH3NCH2)(N(CH3)2)* → Mo(N(CH3)2)* + CH3NCH2*", "rev-vdW-DF2": [0.54, 0.98, 2.6, 4.5, 5.8], "r²SCAN+rVV10": [0.56, 1.04, 2.1, 4.0, 5.3], "optB88-vdW": [0.53, 0.95, 2.9, 4.7, 6.0], "RPBE": [0.47, 0.94, 3.2, 4.9, 6.1], "bonds_at_the_saddle": "Mo–N 2.92 Å", "log10_prefactor": 13.1}, {"step": "Mo(N(CH3)2)* → Mo* + N(CH3)2*", "rev-vdW-DF2": [-0.13, 0.48, 7.9, 8.7, 9.4], "r²SCAN+rVV10": [-0.15, 0.46, 8.1, 9.0, 9.5], "optB88-vdW": [-0.12, 0.48, 7.9, 8.7, 9.3], "RPBE": [-0.07, 0.55, 7.1, 8.1, 8.8], "bonds_at_the_saddle": "Mo–N 2.54 Å", "log10_prefactor": 13.0}, {"step": "N(CH3)2* → CH3NCH2* + H*", "times": "3", "rev-vdW-DF2": [-0.8, 0.67, 7.1, 8.1, 8.8], "r²SCAN+rVV10": [-0.91, 0.65, 7.3, 8.3, 8.9], "optB88-vdW": [-0.7, 0.78, 5.9, 7.1, 8.0], "RPBE": [-0.68, 0.76, 6.1, 7.3, 8.1], "bonds_at_the_saddle": "C–H 1.40 Å", "log10_prefactor": 14.0}, {"step": "CH3NCH2* → CH3NCH* + H*", "times": "4", "rev-vdW-DF2": [-0.65, 0.35, 10.7, 11.2, 11.5], "r²SCAN+rVV10": [-0.75, 0.35, 10.7, 11.2, 11.5], "optB88-vdW": [-0.62, 0.38, 10.4, 10.9, 11.3], "RPBE": [-0.59, 0.38, 10.4, 10.9, 11.3], "bonds_at_the_saddle": "C–H 1.55 Å", "log10_prefactor": 14.3}, {"step": "CH3NCH* → CH3N* + CH*", "times": "4", "rev-vdW-DF2": [-1.0, 0.79, 5.2, 6.6, 7.6], "r²SCAN+rVV10": [-1.09, 0.85, 4.6, 6.1, 7.2], "optB88-vdW": [-1.04, 0.75, 5.6, 7.0, 7.9], "RPBE": [-1.05, 0.79, 5.2, 6.6, 7.6], "bonds_at_the_saddle": "C–N 1.96 Å", "log10_prefactor": 13.5}, {"step": "CH3N* → CH2N* + H*", "times": "4", "rev-vdW-DF2": [-0.17, 0.48, 8.4, 9.0, 9.5], "r²SCAN+rVV10": [-0.22, 0.47, 8.4, 9.0, 9.5], "optB88-vdW": [-0.12, 0.54, 7.6, 8.4, 9.0], "RPBE": [-0.05, 0.58, 7.2, 8.1, 8.7], "bonds_at_the_saddle": "C–H 1.56 Å", "log10_prefactor": 13.2}, {"step": "CH2N* → HCN* + H*", "times": "4", "rev-vdW-DF2": [-0.71, 0.38, 10.4, 10.9, 11.2], "r²SCAN+rVV10": [-0.86, 0.31, 11.2, 11.5, 11.8], "optB88-vdW": [-0.62, 0.48, 9.3, 10.0, 10.5], "RPBE": [-0.59, 0.49, 9.3, 9.9, 10.4], "bonds_at_the_saddle": "C–H 1.35 Å", "log10_prefactor": 14.2}, {"step": "HCN* → CN* + H*", "times": "4", "rev-vdW-DF2": [-0.12, 1.12, 2.9, 4.8, 6.1], "r²SCAN+rVV10": [-0.18, 1.14, 2.7, 4.6, 5.9], "optB88-vdW": [-0.11, 1.14, 2.7, 4.6, 5.9], "RPBE": [-0.08, 1.16, 2.5, 4.4, 5.8], "bonds_at_the_saddle": "C–H 1.65 Å", "log10_prefactor": 14.6}, {"step": "CN* → C* + N*", "times": "4", "rev-vdW-DF2": [-0.51, 1.45, -1.8, 0.8, 2.7], "r²SCAN+rVV10": [-0.58, 1.51, -2.5, 0.3, 2.2], "optB88-vdW": [-0.52, 1.43, -1.6, 1.0, 2.8], "RPBE": [-0.43, 1.41, -1.4, 1.2, 3.0], "bonds_at_the_saddle": "C–N 1.88 Å", "log10_prefactor": 13.6}, {"step": "CH* → C* + H*", "times": "4", "rev-vdW-DF2": [-0.01, 1.11, 2.3, 4.2, 5.5], "r²SCAN+rVV10": [-0.03, 1.18, 1.5, 3.5, 4.9], "optB88-vdW": [0.04, 1.17, 1.6, 3.6, 5.0], "RPBE": [0.16, 1.24, 0.9, 3.0, 4.5], "bonds_at_the_saddle": "C–H 1.53 Å", "log10_prefactor": 13.9}, {"step": "C* + O* → CO*", "times": "8", "rev-vdW-DF2": [1.73, 2.56, -13.8, -9.0, -5.7], "r²SCAN+rVV10": [1.88, 2.79, -16.1, -11.0, -7.4], "optB88-vdW": [1.71, 2.54, -13.5, -8.8, -5.5], "RPBE": [1.4, 2.42, -12.3, -7.8, -4.7], "bonds_at_the_saddle": "C–O 1.88 Å", "log10_prefactor": 13.5}, {"step": "CO* → CO(g)", "times": "8", "rev-vdW-DF2": [1.97, 1.97, -4.7, -1.1, 1.4], "r²SCAN+rVV10": [2.17, 2.17, -6.7, -2.8, -0.1], "optB88-vdW": [1.91, 1.91, -4.0, -0.5, 1.8], "RPBE": [1.45, 1.45, 0.9, 3.5, 5.3], "log10_prefactor": 16.2}, {"step": "2 N* → N2*", "times": "2", "rev-vdW-DF2": [1.97, 2.59, -13.7, -8.9, -5.6], "r²SCAN+rVV10": [2.1, 2.78, -15.8, -10.7, -7.0], "optB88-vdW": [2.07, 2.63, -14.1, -9.3, -5.8], "RPBE": [2.01, 2.6, -13.8, -9.0, -5.6], "bonds_at_the_saddle": "N–N 1.82 Å", "log10_prefactor": 13.8}, {"step": "N2* → N2(g)", "times": "2", "rev-vdW-DF2": [1.61, 1.61, -0.6, 2.4, 4.4], "r²SCAN+rVV10": [1.8, 1.8, -2.6, 0.7, 3.0], "optB88-vdW": [1.5, 1.5, 0.6, 3.3, 5.2], "RPBE": [0.78, 0.78, 8.3, 9.7, 10.6], "log10_prefactor": 16.5}, {"step": "2 H* → H2*, with no saddle by assumption", "times": "12", "note": "Many starts of H2* fell apart as they relaxed on the learned potential PET-MAD, so the simulation lets it split and rejoin with no saddle, beside any path that has one. DFT didn't test that.", "reaction_energy_eV": {"rev-vdW-DF2": 1.01, "r²SCAN+rVV10": 1.13, "optB88-vdW": 0.99, "RPBE": 0.95}}, {"step": "H2* → H2(g)", "times": "12", "rev-vdW-DF2": [0.4, 0.4, 10.5, 11.1, 11.6], "r²SCAN+rVV10": [0.49, 0.49, 9.5, 10.3, 10.9], "optB88-vdW": [0.35, 0.35, 11.0, 11.6, 11.9], "RPBE": [0.21, 0.21, 12.6, 12.8, 13.0], "log10_prefactor": 14.7}, {"step": "Mo* → Mo(s)", "reaction_energy_eV": {"rev-vdW-DF2": -1.12, "r²SCAN+rVV10": -1.18, "optB88-vdW": -1.03, "RPBE": -0.99}}]}, {"dose": "O2", "sum": "4 O2(g) → 8 O*", "steps": [{"step": "O2(g) → O2*", "times": "4", "rev-vdW-DF2": [-1.65, 0.0, 5.2, 5.1, 5.1], "r²SCAN+rVV10": [-1.42, 0.0, 5.2, 5.1, 5.1], "optB88-vdW": [-1.7, 0.0, 5.2, 5.1, 5.1], "RPBE": [-1.24, 0.0, 5.2, 5.1, 5.1]}, {"step": "O2* → 2 O*, with no saddle by assumption", "times": "4", "note": "Many starts of O2* fell apart as they relaxed on the learned potential PET-MAD, so the simulation lets it split and rejoin with no saddle, beside any path that has one. DFT didn't test that.", "reaction_energy_eV": {"rev-vdW-DF2": -6.85, "r²SCAN+rVV10": -7.38, "optB88-vdW": -6.89, "RPBE": -6.29}}]}]}, "competing_reactions": {"fastest_steps_of_each_reactant_and_ligand": {"Mo(N(CH3)2)4*": [{"step": "Mo(N(CH3)2)4* → Mo(N(CH3)2)3* + N(CH3)2*", "values": "as above"}, {"step": "Mo(N(CH3)2)4* → Mo(CH3NCH2)(N(CH3)2)3* + H*", "rev-vdW-DF2": [-1.2, 0.39, 10.0, 10.6, 10.9], "r²SCAN+rVV10": [-1.3, 0.44, 9.6, 10.2, 10.6], "optB88-vdW": [-1.07, 0.45, 9.4, 10.0, 10.5], "RPBE": [-1.12, 0.21, 11.9, 12.1, 12.3], "bonds_at_the_saddle": "C–H 1.51 Å", "log10_prefactor": 14.0}, {"step": "Mo(N(CH3)2)4* + O* → Mo(CH3NCH2)(N(CH3)2)3* + OH*", "rev-vdW-DF2": [-0.09, 1.25, 1.9, 3.9, 5.4], "r²SCAN+rVV10": [-0.13, 1.31, 1.2, 3.4, 4.9], "optB88-vdW": [0.04, 1.38, 0.5, 2.8, 4.4], "RPBE": [-0.01, 1.34, 0.9, 3.1, 4.7], "bonds_at_the_saddle": "C–H 1.48 Å, H–O 1.24 Å", "log10_prefactor": 14.9}, {"step": "Mo(N(CH3)2)4* → Mo(N(CH3)2)4(g)", "rev-vdW-DF2": [4.01, 4.01, -20.4, -13.1, -7.9], "r²SCAN+rVV10": [4.4, 4.4, -24.6, -16.5, -10.9], "optB88-vdW": [3.98, 3.98, -20.1, -12.8, -7.7], "RPBE": [0.48, 0.48, 13.0, 13.1, 13.1], "log10_prefactor": 22.2}], "O2*": [{"step": "O2* → 2 O*", "rev-vdW-DF2": [-6.85, 0.08, 11.6, 11.7, 11.8], "r²SCAN+rVV10": [-7.38, 0.05, 11.9, 12.0, 12.1], "optB88-vdW": [-6.89, 0.08, 11.6, 11.8, 11.9], "RPBE": [-6.29, 0.14, 11.0, 11.2, 11.4], "bonds_at_the_saddle": "O–O 1.30 Å", "log10_prefactor": 12.4}, {"step": "O2* → O2(g)", "rev-vdW-DF2": [1.65, 1.65, -1.2, 1.7, 3.7], "r²SCAN+rVV10": [1.42, 1.42, 1.2, 3.7, 5.4], "optB88-vdW": [1.7, 1.7, -1.8, 1.2, 3.3], "RPBE": [1.24, 1.24, 3.1, 5.3, 6.8], "log10_prefactor": 16.2}], "NH3*": [{"step": "NH3* + N* → NH2* + NH*", "rev-vdW-DF2": [-0.63, 0.58, 7.3, 8.1, 8.7], "r²SCAN+rVV10": [-0.65, 0.62, 7.0, 7.8, 8.4], "optB88-vdW": [-0.62, 0.6, 7.1, 7.9, 8.5], "RPBE": [-0.45, 0.7, 6.1, 7.1, 7.8], "bonds_at_the_saddle": "N–H 1.22 Å, N–H 1.45 Å", "log10_prefactor": 13.2}, {"step": "NH3* → NH2* + H*", "rev-vdW-DF2": [-0.83, 0.76, 5.8, 6.9, 7.7], "r²SCAN+rVV10": [-0.9, 0.78, 5.7, 6.8, 7.6], "optB88-vdW": [-0.82, 0.82, 5.2, 6.4, 7.3], "RPBE": [-0.65, 0.92, 4.1, 5.5, 6.5], "bonds_at_the_saddle": "N–H 1.33 Å", "log10_prefactor": 13.6}, {"step": "N(CH3)2* + NH3* → HN(CH3)2* + NH2*", "rev-vdW-DF2": [-0.08, 0.8, 5.0, 6.3, 7.2], "r²SCAN+rVV10": [-0.08, 0.85, 4.5, 5.8, 6.8], "optB88-vdW": [-0.1, 0.78, 5.2, 6.4, 7.3], "RPBE": [-0.17, 0.73, 5.7, 6.9, 7.7], "bonds_at_the_saddle": "N–H 1.29 Å, N–H 1.31 Å", "log10_prefactor": 13.3}, {"step": "NH3* → NH3(g)", "rev-vdW-DF2": [1.12, 1.12, 4.3, 6.2, 7.5], "r²SCAN+rVV10": [1.21, 1.21, 3.3, 5.4, 6.8], "optB88-vdW": [1.12, 1.12, 4.3, 6.2, 7.4], "RPBE": [0.67, 0.67, 9.1, 10.2, 10.8], "log10_prefactor": 16.0}], "N(CH3)2*": [{"step": "N(CH3)2* → CH3NCH2* + H*", "values": "as above"}, {"step": "N(CH3)2* + NH3* → HN(CH3)2* + NH2*", "values": "as above"}]}, "the_precursor_alone": {"about": "One dose and purge of the precursor on the clean face at 400 °C, in rev-vdW-DF2's simulation.", "gases_given_off_less_taken_up_per_nm2": {"H2(g)": 12, "Mo(N(CH3)2)4(g)": -1.0, "N2(g)": 0.11}, "left_on_each_nm2": {"N*": 3.9, "C2*": 3.8, "C*": 0.65}, "one_of_its_routes": "Mo(N(CH3)2)4(g) → Mo(s) + 12 H2(g) + 4 C2* + 4 N*", "steps": [{"step": "Mo(N(CH3)2)4(g) → Mo(N(CH3)2)4*", "values": "as above"}, {"step": "Mo(N(CH3)2)4* → Mo(N(CH3)2)3* + N(CH3)2*", "values": "as above"}, {"step": "Mo(N(CH3)2)3* → Mo(N(CH3)2)2* + N(CH3)2*", "values": "as above"}, {"step": "Mo(N(CH3)2)2* → Mo(CH3NCH2)(N(CH3)2)* + H*", "values": "as above"}, {"step": "Mo(CH3NCH2)(N(CH3)2)* → Mo(N(CH3)2)* + CH3NCH2*", "values": "as above"}, {"step": "Mo(N(CH3)2)* → Mo* + N(CH3)2*", "values": "as above"}, {"step": "N(CH3)2* → CH3NCH2* + H*", "times": "3", "values": "as above"}, {"step": "CH3NCH2* → CH3NCH* + H*", "times": "4", "values": "as above"}, {"step": "CH3NCH* → CH3N* + CH*", "times": "4", "values": "as above"}, {"step": "CH3N* → CH2N* + H*", "times": "4", "values": "as above"}, {"step": "CH2N* → HCN* + H*", "times": "4", "values": "as above"}, {"step": "HCN* → CN* + H*", "times": "4", "values": "as above"}, {"step": "CN* → C* + N*", "times": "4", "values": "as above"}, {"step": "CH* → C* + H*", "times": "4", "values": "as above"}, {"step": "2 C* → C2*", "times": "4", "rev-vdW-DF2": [-0.13, 1.65, -4.3, -1.3, 0.9], "r²SCAN+rVV10": [-0.1, 1.72, -5.0, -1.9, 0.4], "optB88-vdW": [-0.21, 1.57, -3.5, -0.6, 1.4], "RPBE": [-0.35, 1.39, -1.5, 1.1, 2.8], "bonds_at_the_saddle": "C–C 2.06 Å", "log10_prefactor": 13.2}, {"step": "2 H* → H2*, with no saddle by assumption", "times": "12", "values": "as above"}, {"step": "H2* → H2(g)", "times": "12", "values": "as above"}, {"step": "Mo* → Mo(s)", "values": "as above"}]}, "by_thermodynamics": {"about": "Each reactant's most favourable overall reaction by itself or with the film, whatever its rate, among the calculated solids and this network's gases, by rev-vdW-DF2's free energy at 300 °C.", "Mo(N(CH3)2)4": {"reaction": "23 Mo(s) + Mo(N(CH3)2)4(g) → 8 Mo2C(s) + 4 Mo2N(s) + 12 H2(g)", "electronic energy, and free energy at 200, 300 and 400 °C with each gas at 1 bar, in eV": {"rev-vdW-DF2": [-6.61, -15.47, -16.73, -18.03], "r²SCAN+rVV10": [-4.98, -13.84, -15.09, -16.4], "optB88-vdW": [-6.14, -14.99, -16.25, -17.55], "RPBE": [-2.38, -11.24, -12.49, -13.79]}, "agreement": "The functionals agree on the sign at 300 °C, where they differ by up to 4.24 eV, or 28% of its mean size."}, "O2": {"reaction": "Mo(s) + O2(g) → MoO2(s)", "electronic energy, and free energy at 200, 300 and 400 °C with each gas at 1 bar, in eV": {"rev-vdW-DF2": [-6.27, -5.32, -5.13, -4.94], "r²SCAN+rVV10": [-6.48, -5.53, -5.34, -5.15], "optB88-vdW": [-6.56, -5.61, -5.42, -5.23], "RPBE": [-5.19, -4.23, -4.04, -3.86]}, "agreement": "The functionals agree on the sign at 300 °C, where they differ by up to 1.38 eV, or 28% of its mean size."}, "NH3": {"reaction": "2 Mo(s) + NH3(g) → Mo2N(s) + 3/2 H2(g)", "electronic energy, and free energy at 200, 300 and 400 °C with each gas at 1 bar, in eV": {"rev-vdW-DF2": [-0.29, -0.78, -0.82, -0.86], "r²SCAN+rVV10": [-0.12, -0.61, -0.64, -0.69], "optB88-vdW": [-0.35, -0.84, -0.88, -0.92], "RPBE": [0.37, -0.12, -0.16, -0.2]}, "agreement": "The functionals agree on the sign at 300 °C, where they differ by up to 0.72 eV, or 115% of its mean size."}}, "decomposition_in_the_gas": {"method": "Single points in Gaussian bases in our DFT code, on PBE0-D3(BJ) structures, for the single steps that a search with the learned potential OrbMol-v2 found likeliest. Saddles have transition-state theory's rates, and bonds that break without one a ceiling, from rejoining at every collision. The rates are for 10 Pa of the vapour in 100 Pa of N2, and are forward ones alone, so less is lost where the products rejoin. Surfaces, chains and routes of several steps aren't counted, and can be far faster. Against 5 measured rates of silanes' and aluminium alkyls' eliminations at high pressure, the rates were off by a mean factor of 18.1 in ωB97M-V, 19.8 in PBE0-D3(BJ) and 86.0 in r²SCAN-D4. As free-energy barriers, in ωB97M-V, 8 differences between them of over 0.2 eV (0.68 on average) were 29% off, and 100% had the right sign. So ωB97M-V missed our pass mark (tenfold, with differences under 50% off and 85% right in sign). No transition metal's rate was checked, nor the slowing at low pressure. These rates aren't in the simulation.", "Mo(N(CH3)2)4": {"fastest_at_400_°C": "Mo(N(CH3)2)4 → Mo(N(CH3)2)3(CH3N) + CH3", "log10 of a ceiling on the calculated channels' forward rate per second at 200, 300 and 400 °C": {"ωB97M-V": [-1.0, 2.5, 5.1], "PBE0-D3(BJ)": [0.7, 4.1, 6.2], "r²SCAN-D4": [4.8, 6.6, 6.8], "ωB97M(2)": [0.7, 4.1, 6.2]}}, "O2": {"fastest_at_400_°C": "O2 → 2 O", "log10 of a ceiling on the calculated channels' forward rate per second at 200, 300 and 400 °C": {"ωB97M-V": [-48.3, -38.7, -32.0], "PBE0-D3(BJ)": [-49.1, -39.4, -32.5], "r²SCAN-D4": [-51.4, -41.2, -34.1], "ωB97M(2)": [-47.9, -38.4, -31.7], "CCSD(T)": [-45.8, -36.6, -30.2]}}, "NH3": {"fastest_at_400_°C": "NH3 → NH2 + H", "log10 of a ceiling on the calculated channels' forward rate per second at 200, 300 and 400 °C": {"ωB97M-V": [-38.2, -29.6, -23.6], "PBE0-D3(BJ)": [-36.8, -28.6, -22.7], "r²SCAN-D4": [-36.3, -28.1, -22.3], "ωB97M(2)": [-38.4, -29.8, -23.8], "CCSD(T)": [-37.9, -29.4, -23.5]}}}}, "simulated_growth": {"about": "Simulated every 25 °C. Growth is the metal's atoms a nm² in the last cycle, and counts from 0.15. It's unlimited, as in chemical vapour deposition, if it's over 30 or if a dose of the precursor by itself still deposits over a quarter as much after 200 to 1,900 s of it, on the shared steps, which lack any traps or routes that this cycle's add. That deposit may then still be changing, by tenfold or more. What one reactant deposits otherwise is named at about that share, and etching is a net loss of the metal. Such rates assume an endless supply of gas. Self-limited growth needn't be saturated, since the cycle may clear the residues that stop a reactant by itself. A window is where growth is self-limited, the metal's share of the deposit is within 9 at.% of the film's, the precursor doesn't go on depositing with its residues, and no foreign solid is named. One is named only if it's favoured at the end of every dose (in unlimited growth, of the precursor's), among the elements and the incomplete set of compounds, nearly all binary, that were calculated. The face also has to hold over one atom a nm² of each of its foreign elements, even if only in whole ligands, so a solid may be favoured within a window too. Of several, the one that gains most for each of its atoms is named, though another may be more stable. All four functionals put every checked deposition from a halide, a carbonyl or RuO4 too far uphill, by about half of its enthalpy's mean size, so a lack of growth, or etching, may be false even where they agree.", "doubt": "The precursor's carbon has no sink in the model's main runs, so any that stays shuts the face, and limits the growth by assumption. A lack of deposition by the precursor alone, or a window's upper end, is therefore no sign that it's stable. In the other limit, if its carbon can also become graphite with no barrier, which may be too easy, the precursor alone first goes on depositing at 525 °C in rev-vdW-DF2. Only bare C atoms and chains become graphite, so any other fragments can jam the face, and delay that by over 100 K. Near or below the simulated amounts of CN* and O*, DFT's layers rebuild the face or react, so their saturation is unsure, and a real face may go on reacting.", "rev-vdW-DF2": {"outcomes": {"50 to 450 °C": "no growth of Mo, with solid MoO2 favoured", "475 to 525 °C": "self-limited growth, with solid MoN favoured", "550 to 650 °C": "self-limited growth"}, "°C": [100, 150, 200, 250, 300, 350, 400], "Mo in a cycle": [0, 0, 0, 0, 0, 0, 0], "Mo from the precursor alone, with no sink for its carbon": [0, 0, 0, 0, 0, 0, 0], "Mo from the precursor alone, if its residues can form solids, and its carbon graphite, with no barrier": [0.0064, 0, 0, 0, 0, 0, 0], "C left in broken ligands by its first dose": [9.6, 9.5, 8.9, 8.9, 8.8, 8.6, 8.3], "at_400_°C_where_the_cycles_give_no_growth": {"left_on_each_nm2": {"O*": 15, "CN*": 6.8, "MoO(N(CH3)2)*": 0.13}, "most_limiting_step": "HCN* → HCN(g), in the dose and purge of Mo(N(CH3)2)4. Its barrier on the bare face is 3.36 eV. Made ten times faster both ways, it raises the growth a few cycles later from 1.7e-07 to 3e-06, the most of 32 tried that pile up no residue. Over the last 20 of 200 more cycles the mean growth is 2.3e-06 with that haste, and 1.7e-07 without."}}, "r²SCAN+rVV10": {"outcomes": {"50 to 525 °C": "no growth of Mo, with solid MoO2 favoured", "550 to 600 °C": "self-limited growth, with solid MoN favoured", "625 to 650 °C": "self-limited growth"}, "°C": [100, 150, 200, 250, 300, 350, 400], "Mo in a cycle": [0, 0, 0, 0, 0, 0, 0], "Mo from the precursor alone, with no sink for its carbon": [0, 0, 0, 0, 0, 0, 0], "Mo from the precursor alone, if its residues can form solids, and its carbon graphite, with no barrier": [0, 0, 0, 0, 0, 0, 0], "C left in broken ligands by its first dose": [8.2, 11, 9.1, 8.9, 8.9, 8.8, 8.7], "at_400_°C_where_the_cycles_give_no_growth": {"left_on_each_nm2": {"O*": 15, "CN*": 5.7, "MoO(N(CH3)2)*": 0.54}, "most_limiting_step": "Mo(N(CH3)2)* → Mo* + N(CH3)2*, in the dose and purge of Mo(N(CH3)2)4. Its barrier on the bare face is 0.46 eV. Made ten times faster both ways, it raises the growth a few cycles later from 7.1e-08 to 6.3e-07, the most of 32 tried that pile up no residue. Over the last 20 of 200 more cycles the mean growth is 6.3e-07 with that haste, and 7.1e-08 without. It makes a bare adatom, which real growth may not need."}}, "optB88-vdW": {"outcomes": {"50 to 450 °C": "no growth of Mo, with solid MoO2 favoured", "475 to 525 °C": "self-limited growth, with solid MoN favoured", "550 to 650 °C": "self-limited growth"}, "°C": [100, 150, 200, 250, 300, 350, 400], "Mo in a cycle": [0, 0, 0, 0, 0, 0, 0], "Mo from the precursor alone, with no sink for its carbon": [0, 0, 0, 0, 0, 0, 0], "Mo from the precursor alone, if its residues can form solids, and its carbon graphite, with no barrier": [0.027, 0, 0, 0, 0, 0, 0], "C left in broken ligands by its first dose": [10, 9.2, 8.9, 8.9, 8.8, 8.6, 8.1], "at_400_°C_where_the_cycles_give_no_growth": {"left_on_each_nm2": {"O*": 16, "CN*": 6.2, "MoO(N(CH3)2)*": 0.36}, "most_limiting_step": "None was confirmed. Making HCN* → HCN(g) ten times faster both ways raises the growth a few cycles later from 2.2e-06 to 2.2e-05, the most of 32 tried that pile up no residue, but that gain fades. Over the last 20 of 200 more cycles the mean growth is 2e-06 with that haste, and 1.7e-06 without. No other step was followed so long."}}, "RPBE": {"outcomes": {"50 to 450 °C": "no growth of Mo, with solid Mo4O11 favoured", "475 to 650 °C": "no growth of Mo"}, "°C": [100, 150, 200, 250, 300, 350, 400], "Mo in a cycle": [0, 0, 0, 0, 0, 0, 0], "Mo from the precursor alone, with no sink for its carbon": [0, 0, 0, 0, 0, 0, 0], "Mo from the precursor alone, if its residues can form solids, and its carbon graphite, with no barrier": [0, 0, 0, 0, 0, 0, 0], "C left in broken ligands by its first dose": [2.9, 2.5, 2.5, 2.6, 2.0, 1.5, 1.1], "at_400_°C_where_the_cycles_give_no_growth": {"left_on_each_nm2": {"O*": 14, "CN*": 1.9}, "most_limiting_step": "The face is still slowly filling with C and N, of which the doses remove less than they bring."}}, "rev-vdW-DF2, if every adsorbate crowds every other": {"50 °C": "no growth of Mo, with solid MoO2 favoured", "75 to 275 °C": "no growth of Mo, with solid C favoured", "300 to 650 °C": "no growth of Mo, with solid MoO2 favoured"}}, "one_simulated_cycle": {"about": "Cycle 100 of rev-vdW-DF2's simulation at 475 °C, on each nm². Only the largest amounts are given.", "doses": [{"dose": "Mo(N(CH3)2)4", "gases_given_off_less_taken_up": {"H2(g)": 3.6, "CO(g)": 1.6, "Mo(N(CH3)2)4(g)": -0.3, "CO2(g)": 0.29, "N2(g)": 0.23, "HCN(g)": 0.024}, "left_after_its_purge": {"O*": 13, "CN*": 5.9, "N*": 0.99, "C*": 0.36, "C2*": 0.18}}, {"dose": "O2", "gases_given_off_less_taken_up": {"O2(g)": -1.6, "CO2(g)": 0.46, "N2(g)": 0.36}, "left_after_its_purge": {"O*": 15, "CN*": 6.2}}, {"dose": "NH3", "gases_given_off_less_taken_up": {"O2(g)": 0.045}, "left_after_its_purge": {"O*": 15, "CN*": 6.2}}]}, "simulated_window_up_to_400_°C": {"rev-vdW-DF2": "none", "r²SCAN+rVV10": "none", "optB88-vdW": "none", "RPBE": "none", "agreement": "No functional has one.", "rev-vdW-DF2, if every adsorbate crowds every other": "none"}}